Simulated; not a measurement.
{"formula": "CsGaSiO4", "space_group": "P6_3", "property": "spin–orbit splittings at the band edges", "method": {"name": "r²SCAN with spin–orbit coupling", "program": "dft", "known_error": "In our tests on 11 semiconductors with no atom heavier than tellurium, r²SCAN's split-off energies were typically 5% under the measured ones (in Carrier and Wei, arXiv:cond-mat/0403409), while its gaps are usually too narrow, and its spin splittings have had only one test against measurement (Sakano et al., arXiv:1205.3005)."}, "notes": ["The bands, and so the gap, were made self-consistent with spin–orbit coupling, with no atom moved.", "Coordinates of k are in the reciprocal axes of the conventional cell.", "The remaining notes are on the crystal's structure and ground state.", "The gap in r²SCAN is typically 20 to 30% too narrow, by our tests."], "caution": "The crystal's structure or ground state is in some doubt; see the notes after the results.", "values": {"r²SCAN_gap_without_the_coupling_eV": 4.87, "r²SCAN_gap_with_the_coupling_eV": 4.87, "valence_top_at": "near k = (0, 0, 0.17)", "conduction_bottom_at": "Γ", "valence_spin_splitting_meV": 16, "conduction_spin_splitting_meV": 0, "conduction_spin_splitting_coefficient_α_eV_Å": "under 0.05"}, "structure": {"cell": {"a": 5.446, "c": 9.009}, "sites": [["Cs", "2a", 0, 0, 0], ["Ga", "2b", "1/3", "2/3", 0.1908], ["Si", "2b", "1/3", "2/3", 0.8078], ["O", "2b", "1/3", "2/3", 0.9878], ["O", "6c", 0.0224, 0.5977, 0.7497]], "relaxed_in": "r²SCAN", "starting_structure": "a calculated one, made by putting other elements into a structure from the Materials Project or the Crystallography Open Database and relaxing it with the learned potential PET-OMat"}, "ground_state": {"method": "r²SCAN", "program": "dft", "energy_above_hull_meV_per_atom": 27, "magnetic_order": "none"}, "notes_on_the_results": {"notes": ["Without the coupling, neither edge is a threefold level that lies clear of the other bands, so no split-off energy is given.", "Spins at the valence edge: the band's two branches lie 16 meV apart. The edge lies 0.116 Å⁻¹ from Γ, where time reversal makes them meet, and 37 meV higher than the band there. That is more than the splitting, so the edge has been moved by something else, and no linear coefficient describes it. Close to Γ the band's branches part by 2αk, with α of 0.53 eV Å along [0 0 1] and next to nothing across it, which doesn't count as the edge's.", "Spins at the conduction edge: the band's two branches lie within 1 meV of each other. Near Γ they have no splitting that is linear in k, or one with a coefficient under 0.05 eV Å.", "The remaining notes are on the crystal's structure and ground state.", "The crystal lies 27 meV per atom above another structure of this formula, one built by analogy with a form of CsAlSiO₄, in space group Pna2_1."]}, "run_times": {"this_property": ["r²SCAN+SOC single point with band energies (14 atoms, 75 k-points, with a search for the band edges over many further k-points): 35 s on 16 vCPUs (Intel Xeon)."]}}